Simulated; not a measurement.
{"formula": "SrY2S4", "space_group": "Cmcm", "property": "relaxed structure and formation energy", "method": {"name": "r²SCAN+rVV10", "program": "dft"}, "notes": ["A learned potential took the relaxation's first steps, and DFT finished it. No distortion of lower symmetry was looked for, except any that an order of spins or orbitals brings, so the crystal may be unstable against one.", "The hull is built from a list of measured and predicted phases of these elements, in the same method. Most of those were relaxed by a learned potential and then loosely by DFT, which in a few left the potential's cell as it was.", "In our tests the cohesive energies of 22 transition metals missed by 0.4 eV per atom on average, and a compound carries its elements' errors in proportion.", "A label such as S1 counts that element's sites, in the structure's order.", "The gap in r²SCAN+rVV10 is typically 20 to 30% too narrow, by our tests."], "structure": {"cell": {"a": 3.956, "b": 12.995, "c": 13.351}, "sites": [["Sr", "4c", 0, 0.1124, 0.25], ["Y", "8f", 0, 0.3657, 0.0692], ["S", "4a", 0, 0, 0], ["S", "4c", 0, 0.4491, 0.25], ["S", "8f", 0, 0.2701, 0.615]], "relaxed_in": "r²SCAN+rVV10", "before_relaxation": {"source": "a calculated one from the Alexandria database", "space_group": "Cmcm", "cell": {"a": 3.981, "b": 13.088, "c": 13.459}, "sites": [["Sr", "4c", 0, 0.1117, 0.25], ["Y", "8f", 0, 0.3658, 0.0693], ["S", "4a", 0, 0, 0], ["S", "4c", 0, 0.4493, 0.25], ["S", "8f", 0, 0.2696, 0.6145]]}}, "values": {"formation_energy_eV_per_atom": -2.469, "energy_above_hull_meV_per_atom": 15, "cohesive_energy_eV_per_atom": 5.75, "band_gap_eV": 1.68, "gap_is_direct": false, "least_direct_gap_eV": 1.99, "density_g_per_cm3": 3.81, "volume_Å3_per_atom": 24.51, "magnetic_order": "none", "dimensions_of_bonding": 3, "is_polar": false, "nearest_neighbours_Å": {"Y–S": 2.65, "Sr–S": 2.9}, "neighbours": {"Sr": "8 S (2 at 2.90, 4 at 3.08 and 2 at 3.64 Å)", "Y": "6 S at 2.65 to 2.79 Å [YS₆ octahedron, angles 85 to 93°]", "S1": "4 Y at 2.79 Å and 2 Sr at 3.64 Å", "S2": "2 Y at 2.65 Å and 2 Sr at 2.90 Å", "S3": "3 Y (2 at 2.72 and 1 at 2.76 Å) and 2 Sr at 3.08 Å"}, "shortest_distances_of_other_pairs_Å": {"Y–Y": 3.95, "Sr–Sr": 3.96}, "lowest_mixture_of_other_formulas": [{"formula": "Y2S3", "space_group": "Pnma", "share_of_atoms": 0.714, "formation_energy_eV_per_atom": -2.427, "structure_is_from": "the Materials Project"}, {"formula": "SrS", "space_group": "Fm-3m", "share_of_atoms": 0.286, "formation_energy_eV_per_atom": -2.489, "structure_is_from": "the Materials Project"}], "energy_above_that_mixture_meV_per_atom": -24}, "measured": ["Measured on SrY2S4 (orthorhombic, Pnma): band gap 3.1 eV.", "Measured on SrY2S4 (Th3P4 type, I-43d): density 4.25 g/cm³ (X-ray density).", "Measured on SrY2S4 (Th3P4 type, I-43d): density 4.2 g/cm³ (pycnometer)."], "notes_on_the_results": {"notes": ["Through its 8 S, Sr shares faces with 2 Sr, edges with 10 Y, and corners with 2 Sr and 4 Y. Through its 6 S, Y shares edges with 5 Sr and 5 Y, and corners with 2 Sr and 3 Y (Y–S–Y 132 to 180°).", "The formation energy is relative to fcc Sr (ferromagnetic in r²SCAN+rVV10, unlike the real metal; the moments lower that metal by about 8 meV per Sr atom), hcp Y (ferromagnetic in r²SCAN+rVV10, unlike the real metal; the moments lower that metal by about 40 meV per Y atom) and orthorhombic S₈.", "The crystal lies 15 meV per atom above another structure of this formula, one from the Materials Project in space group Pnma. That structure has a formation energy of −2.484 eV per atom and 24.3 Å³ per atom, and is listed with 28 atoms in its primitive cell. On its own mesh of k-points, that structure's gap is 2.2 eV in r²SCAN+rVV10. The Materials Project or the COD lists a sample in that space group.", "The Y₂S₃ in the mixture lies 10 meV per atom below a measured form, which is in space group P2_1/m (COD 4030479).", "No moments survive from a start with parallel spins.", "The band gap is indirect, from Γ to the zone-boundary point k = (0, 1, 0). The least direct gap lies at a point near k = (0, 0.8, 0). Here k is in the reciprocal axes of the conventional cell."], "on_the_method": {"known_error": "On compounds with a large volume per atom in our tests, it missed measured formation enthalpies by 0.06 eV per atom and volumes by 1.7% on average. Its competing phases and elements may have used any of our builds. Put on one zero, their energies agreed within 0.13 meV per atom in nine of ten, but about one magnetic run in fifty ended in another state."}}, "run_times": {"relaxation_and_ground_state": ["The learned potential PET-MAD, first guess at the structure, which DFT may not use (14 atoms): 14 s on 4 vCPUs (AMD EPYC).", "r²SCAN+rVV10 single point (14 atoms, 24 k-points, spin-polarised): 14 s on 4 vCPUs (AMD EPYC).", "r²SCAN+rVV10 single point (14 atoms, 180 k-points): 9 s on 16 vCPUs (AMD EPYC).", "r²SCAN+rVV10 relaxation (14 atoms, 24 k-points, 5 steps): 17 s on 4 vCPUs (AMD EPYC).", "r²SCAN+rVV10 single point with band energies (14 atoms, 24 k-points, bands at 82 k-points): 9 s on 16 vCPUs (AMD EPYC).", "r²SCAN+rVV10 single point with band energies, 2 runs (14 atoms, 24 k-points): 12 s (bands at 10 k-points) and 16 s (bands at 21 k-points) on 4 vCPUs (AMD EPYC).", "Together these used 9.7 vCPU-minutes."]}}